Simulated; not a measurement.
{"formula": "Mg4InSn3", "space_group": "Pmmm", "property": "Mössbauer parameters", "of": {"nucleus": "119Sn"}, "method": {"name": "r²SCAN", "program": "dft", "known_error": "In our tests its isomer shifts missed 27 measured ones by 0.12 mm/s on average, and its splittings were typically a quarter off, and too large for tin(II)."}, "notes": ["The parameters are for atoms at rest. Velocities are for the γ ray of 23.87 keV. The splitting has the sign of eQVzz, for the excited level's tabulated quadrupole moment Q of −132 mb (Stone, IAEA, INDC(NDS)-0833, 2021). A site's number counts its element's sites in the structure's order.", "The isomer shift is against CaSnO₃ or SnO₂, from the density at the nucleus by a straight line that is fitted to the measured shifts of 27 sites. How well it ranks similar crystals hasn't been tested.", "Spin–orbit coupling is left out, which can move the gradients at and beside In and Sn. In our tests it moved some heavy elements' by next to nothing, and Bi's in Bi₂Se₃ by over half.", "The remaining notes are on the crystal's structure and ground state.", "r²SCAN puts grey tin, the reference for Sn, about 0.1 eV per atom too far below white tin, the metal (against the real difference in Mehl et al., arXiv:2010.07168). So a metal's formation energy can be about 0.1 eV too high for each Sn atom, as our fit to measured intermetallics also finds, with a wide scatter. That changes its energy above the hull only where elemental Sn is a competing phase."], "values": {"sites": {"Sn1": {"isomer_shift_mm_per_s": 2.48, "quadrupole_splitting_mm_per_s": 0.99, "Vzz_1e21_V_per_m2": -11.8, "asymmetry": 0.22, "Vzz_axis": "along a"}, "Sn2": {"isomer_shift_mm_per_s": 2.39, "quadrupole_splitting_mm_per_s": 0.88, "Vzz_1e21_V_per_m2": -10.5, "asymmetry": 0.26, "Vzz_axis": "along a"}}, "mean_isomer_shift_mm_per_s": 2.42}, "structure": {"cell": {"a": 4.288, "b": 4.607, "c": 9.421}, "sites": [["Mg", "1a", 0, 0, 0], ["Mg", "1c", 0, 0, 0.5], ["Mg", "2r", 0, 0.5, 0.2494], ["In", "1f", 0.5, 0.5, 0], ["Sn", "1h", 0.5, 0.5, 0.5], ["Sn", "2s", 0.5, 0, 0.2468]], "relaxed_in": "r²SCAN", "starting_structure": "a calculated one from the Alexandria database"}, "ground_state": {"method": "r²SCAN", "program": "dft", "energy_above_hull_meV_per_atom": 100, "magnetic_order": "none"}, "notes_on_the_results": {"notes": ["By Löwdin's projections, Sn1's valence shell holds 1.76 s and 3.32 p electrons, of which the p orbital along the axis of Vzz holds 1.34 electrons, and the two across it 0.99 each on average; Sn2's valence shell holds 1.70 s and 3.37 p electrons, of which the p orbital along the axis of Vzz holds 1.35 electrons, and the two across it 1.01 each on average. These counts move charge from anions to cations, so they compare only between sites with like neighbours, and to about 0.03 electron. In our tests such counts followed large changes of a gradient, but not always those of about 10%. In a few test crystals an s electron was worth about +3.6 mm/s of shift, and a p electron −0.4."]}, "run_times": {"this_property": ["r²SCAN single point with electric field gradients, 2 runs (8 atoms): 10 s (990 k-points) and 19 s (2,184 k-points) on 16 vCPUs (AMD EPYC).", "r²SCAN single point (8 atoms, 504 k-points): 25 s on 4 vCPUs (AMD EPYC).", "Together these used 9.4 vCPU-minutes."]}}